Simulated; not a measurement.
{"formula": "Y2CoNi3P4", "space_group": "P-4m2", "property": "plasma frequency and Fermi velocity", "method": {"name": "r²SCAN", "program": "The DFT code and BoltzTraP2 26.3.1", "known_error": "In our tests on 28 metals, its plasma frequencies missed the measured ones by 13% in the median and were mostly too high, most of all in the magnets Fe and FeSn, at 1.7 and 2.6 times the measured."}, "notes": ["BoltzTraP2 interpolated the bands from 858 irreducible k-points. The sums over the Fermi surface are at 300 K, without spin–orbit coupling. The plasma frequency is Drude's, unscreened. All electrons are taken to have one mean free path λ, which isn't calculated. Correlations that make electrons heavier are left out.", "These are the figures of the magnetic order that is given, and can change much with that order.", "The remaining notes are on the crystal's structure and ground state.", "r²SCAN puts the magnetic metals Cr, Fe and Co too low in energy beside many of their compounds, so one that has been made can seem unstable, most of all where that element is among its competing phases.", "r²SCAN can give a metal moments that are too large, or that the real one lacks, and can choose the wrong order."], "caution": "The crystal's structure or ground state is in some doubt; see the notes after the results.", "structure": {"cell": {"a": 3.941, "c": 9.112}, "sites": [["Y", "2g", 0, 0.5, 0.252], ["Co", "1a", 0, 0, 0], ["Ni", "1b", 0.5, 0.5, 0], ["Ni", "2g", 0, 0.5, 0.6168], ["P", "1c", 0.5, 0.5, 0.5], ["P", "1d", 0, 0, 0.5], ["P", "2g", 0, 0.5, 0.8668]], "relaxed_in": "r²SCAN", "starting_structure": "a calculated one from the Alexandria database"}, "values": {"plasma_frequency_eV": 3.49, "rms_fermi_velocity_1e5_m_per_s": 5.76, "resistivity_times_mean_free_path_1e-16_ohm_m2": 24.4, "lowest_plasma_frequency_eV": 2.81, "highest_plasma_frequency_eV": 3.79, "resistivity_times_mean_free_path_along_best_axis_1e-16_ohm_m2": 20.7, "resistivity_times_mean_free_path_along_worst_axis_1e-16_ohm_m2": 37.7, "spin_polarisation_of_current_percent": 33}, "ground_state": {"method": "r²SCAN", "program": "dft", "energy_above_hull_meV_per_atom": 40, "magnetic_order": "ferromagnetic", "kind_of_order_is_decided_in_this_method": false}, "notes_on_the_results": {"notes": ["The plasma frequency is 3.79 eV in the ab plane and 2.81 along c, with a root mean square of 3.49.", "The resistivity times λ is 20.7 × 10⁻¹⁶ Ω m² in the ab plane and 37.7 along c, with a harmonic mean of 24.4.", "The mean plasma frequency is 2.85 eV for the majority spin and 2.01 eV for the minority spin, which add in squares. In these sums the two spins have 0.14 and 0.06 states per eV and atom, with root-mean-square velocities of 5.69 and 5.92 × 10⁵ m/s. With one relaxation time, the current's spin polarisation is 33%, in favour of the majority spin.", "The remaining notes are on the crystal's structure and ground state.", "The magnetic order is undecided, since the lowest states are too close to rank with confidence."]}, "run_times": {"this_property": ["r²SCAN single point with band energies, 8 runs (10 atoms, 648 k-points, spin-polarised): from 20 s (bands at 72 k-points) to 45 s (bands at 320 k-points) on 16 vCPUs (AMD EPYC), summing to 4.5 min.", "BoltzTraP2, band interpolation and Boltzmann transport, 4 runs (10 atoms, 10 bands): from 8 s (72 irreducible k-points) to 12 s (858 irreducible k-points) on 4 vCPUs (AMD EPYC), summing to 39 s.", "Together these used 75 vCPU-minutes."]}}